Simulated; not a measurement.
{"formula": "Ba12SrAu6", "space_group": "Im-3", "property": "electric field gradients and quadrupole couplings", "method": {"name": "r²SCAN", "program": "dft", "known_error": "These runs use the DFT code's usual PAW data, as the ground state did."}, "notes": ["The gradients are for atoms at rest. Vzz is the tensor's principal value of largest size. A coupling is the size of eQVzz/h, for the isotope's tabulated quadrupole moment Q (Stone, IAEA, INDC(NDS)-0833, 2021).", "Spin–orbit coupling is left out, which can move the gradients at and beside Au. In our tests it moved some heavy elements' by next to nothing, and Bi's in Bi₂Se₃ by over half.", "The gradients are those of the magnetic state, whose order, uneven filling of the orbitals or slight distortion can give a site a gradient or an asymmetry that the structure's symmetry forbids. Where it makes a site's atoms differ, the largest is given. An NQR line leaves out the hyperfine field of that order, which would split it.", "The remaining notes are on the crystal's structure and ground state.", "r²SCAN can give a metal moments that are too large, or that the real one lacks, and can choose the wrong order."], "caution": "Some of these results are doubtful; see the notes after them.", "values": {"sites": {"Ba": {"Vzz_1e21_V_per_m2": -3.35, "asymmetry": 0.6, "isotope": "137Ba", "quadrupole_coupling_size_MHz": 19.1, "highest_NQR_line_MHz": 10.1}, "Sr": {"Vzz_1e21_V_per_m2": 0.0}, "Au": {"Vzz_1e21_V_per_m2": 20.9, "asymmetry": 0.14, "Vzz_axis": "along ⟨100⟩", "isotope": "197Au", "quadrupole_coupling_size_MHz": 276, "highest_NQR_line_MHz": 138}}}, "structure": {"cell": {"a": 12.12}, "sites": [["Ba", "24g", 0, 0.1775, 0.3225], ["Sr", "2a", 0, 0, 0], ["Au", "12e", 0.1222, 0, 0.5]], "relaxed_in": "r²SCAN", "starting_structure": "a calculated one from the Alexandria database"}, "ground_state": {"method": "r²SCAN", "program": "dft", "energy_above_hull_meV_per_atom": 32, "magnetic_order": "ferromagnetic", "kind_of_order_is_decided_in_this_method": false}, "notes_on_the_results": {"notes": ["Among the atoms of Au, Vzz lies along 3 different directions.", "The gradient at Au is less sure than the known error says. Those of linear gold(I) were 11 to 38% too small, and those of square-planar gold(III) up to 1.9 mm/s off, most of all where the measured one is near zero.", "At Ba, a coarser mesh of k-points may change the gradient by up to a quarter, or by 0.04 × 10²¹ V/m² where it is small."]}, "run_times": {"this_property": ["r²SCAN single point with electric field gradients (19 atoms, 6×6×6 k-mesh, spin-polarised): 3.5 min on 16 vCPUs (Intel Xeon).", "r²SCAN single point with electric field gradients on a coarser k-mesh as a check (19 atoms, 5×5×5 k-mesh, spin-polarised): 9.6 min on 4 vCPUs (Intel Xeon).", "Together these used 94 vCPU-minutes."]}}